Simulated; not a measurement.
{"material": "amorphous Si₆₀B₃₂Zr₈ oxide", "nominal_atomic_percent": {"B": 11.27, "O": 64.79, "Si": 21.13, "Zr": 2.82}, "how_its_cells_were_made": "The learned potential PET-MAD-S 1.6 cooled 6 melts of about 100 atoms (starting temperature 4300 to 4500 K) at 120 K/ps, with its pressure corrected to DFT's, to 45% of their starting temperature, and then to 300 K in a few ps. VASP, in r²SCAN+rVV10 without spin, then relaxed each glass's atoms and volume at 0 K. Springs kept the hot anions from pairing. So fast a quench leaves more disorder than a real glass has, and the composition may really crystallise or unmix.", "cell": "Number 2 of 6. One cell's values scatter about the glass's.", "atoms_in_the_cell": {"B": 10, "O": 63, "Si": 21, "Zr": 3}, "structure": {"method": "A learned potential's quench, last relaxed in r²SCAN+rVV10 by our DFT code.", "cubic_cell_side_angstrom": 11.317, "positions_angstrom": {"B": [[2.36, 10.65, 0.63], [8.79, 0.35, 8.97], [6.86, 2.09, 8.89], [10.66, 8.5, 0.46], [9.73, 4.54, 9.9], [0.82, 6.84, 10.41], [6.2, 7.74, 10.39], [3.35, 4.43, 8.76], [5.18, 9.82, 4.61], [6.48, 0.6, 4.67]], "O": [[4.02, 1.56, 10.15], [8.65, 9.07, 3.77], [3.28, 5.68, 8.26], [2.42, 2.51, 5.85], [1.24, 9.93, 3.67], [1.88, 3.19, 0.46], [6.56, 2.79, 7.76], [3.87, 9.52, 4.32], [5.5, 11.07, 5.13], [6.12, 6.8, 0.06], [5.45, 7.58, 9.28], [7.68, 6.78, 4.84], [1.05, 7.52, 2.75], [8.93, 10.47, 9.58], [1.36, 1.3, 10.05], [10.1, 6.15, 2.06], [9.98, 4.44, 11.24], [7.1, 4.37, 5.75], [0.91, 7.22, 9.12], [7.56, 0.93, 8.87], [9.5, 5.79, 9.38], [0.86, 9.58, 7.92], [9.74, 3.44, 9.11], [6.4, 2.55, 10.09], [7.11, 0.28, 3.5], [1.04, 5.0, 2.11], [9.48, 8.49, 11.14], [9.89, 0.94, 8.41], [5.57, 5.4, 2.27], [3.35, 8.88, 7.39], [4.96, 3.22, 0.77], [3.01, 0.59, 3.7], [2.24, 9.48, 1.33], [0.78, 7.36, 6.49], [6.11, 8.85, 4.44], [0.2, 2.65, 7.29], [2.49, 3.45, 8.32], [2.85, 0.06, 8.24], [5.5, 6.46, 6.32], [10.9, 9.34, 1.56], [0.61, 2.52, 3.23], [7.86, 5.23, 1.19], [9.63, 3.54, 2.33], [8.94, 2.68, 6.66], [0.36, 7.67, 0.08], [9.99, 7.91, 7.94], [7.0, 8.84, 10.47], [10.24, 5.54, 6.82], [6.8, 1.76, 5.33], [2.91, 10.59, 10.71], [4.28, 4.15, 9.72], [3.35, 5.27, 0.99], [10.97, 1.85, 0.83], [3.76, 3.64, 3.07], [1.27, 5.59, 10.76], [9.88, 0.93, 3.02], [2.11, 10.72, 5.91], [11.28, 5.85, 4.41], [7.11, 7.53, 2.38], [1.38, 4.8, 6.3], [1.88, 0.54, 1.13], [8.16, 10.56, 0.81], [7.83, 6.34, 7.43]], "Si": [[2.31, 10.12, 7.37], [7.36, 2.88, 6.34], [2.81, 0.59, 9.73], [0.3, 8.08, 7.88], [6.67, 6.27, 1.48], [2.58, 10.52, 4.39], [4.43, 4.36, 1.8], [10.59, 2.22, 2.39], [4.88, 2.88, 10.52], [1.05, 9.07, 2.33], [7.01, 5.96, 6.06], [1.85, 4.79, 0.72], [0.27, 5.9, 5.98], [1.15, 1.75, 0.27], [8.35, 9.62, 10.83], [7.4, 8.06, 3.88], [9.36, 6.4, 7.89], [1.62, 3.34, 6.97], [9.4, 4.83, 1.38], [10.03, 2.45, 7.85], [0.2, 6.16, 2.85]], "Zr": [[8.66, 10.76, 2.69], [4.36, 7.21, 7.74], [2.45, 2.42, 3.9]]}}, "density": {"method": "The volume that VASP's r²SCAN+rVV10 gave after the learned potential's quench.", "known_error": "It was 4% from the measured density (root mean square) in 45 oxide glasses and dense films.", "g_per_cm3": 2.27}, "thermal_conductivity": {"method": "Calculated by the harmonic theory of Allen and Feldman, in r²SCAN+rVV10 without spin, by our plane-wave PAW DFT code. That relaxed the cell's atoms again at its volume, to 0.003 eV/Å, and found its force constants by perturbation theory, at 500 eV and Γ. They were interpolated to 4×4×4 wavevectors, with the long-ranged forces of the Born charges. A mode's diffusivity sums its couplings to the others by the heat flux, and we gave that sum's delta function a Gaussian's standard deviation of 1.6 meV, which is four spacings of the lower half of the modes. The modes have Bose–Einstein statistics, and the structure is frozen at every temperature. Anharmonicity, the long free paths of sound waves, any electrons' heat and a film's interfaces are left out.", "known_error": "It usually reads low, and it failed its check on films. For about 55 bulk oxide glasses at room temperature, it gave a median 0.8 of the measured value, and 0.65 to 1.1 for eight in ten. About a quarter of those were measured as diffusivities, which we multiplied by our own heat capacities. For 19 oxide and nitride films the median was 0.8 too, but that range was 0.5 to 1.6, and it predicted the changes between one laboratory's films no better than assuming none. In–Zn and In–Ga–Zn oxides read 0.45 to 0.75, and no oxide of Hf or Zr could be checked. Other temperatures are nearly unchecked, and the cold values can be much lower still, as Si₃N₄'s was at 100 K.", "at_300_k_w_per_m_k": 0.704, "along_x_y_and_z_at_300_k_w_per_m_k": [0.566, 0.781, 0.764], "by_temperature_w_per_m_k": {"100 K": 0.382, "150 K": 0.504, "200 K": 0.59, "250 K": 0.653, "300 K": 0.704, "400 K": 0.777, "500 K": 0.828, "600 K": 0.863}}, "dielectric_response": {"method": "Perturbation theory in r²SCAN+rVV10 by our DFT code, on a shifted 2×2×2 mesh, with the ions' part from the harmonic modes at Γ. One soft mode can dominate that part in a cell.", "known_error": "These weren't themselves checked against measurements. In 356 oxide cells both constants were a median 2% above those of a method in VASP, whose static constant erred by about 25% against measured oxides. That one was 1.6 to 1.8 times too high for five of nine films with much La or Zr, and only 0.4 to 0.6 of the four highest measured constants, those of Nb₂O₅, SrTa₂O₆, LaLuO₃ and a bismuth borate.", "electronic_dielectric_constant": 2.23, "static_dielectric_constant": 4.11, "mean_born_charges_e": {"B": 2.3, "O": -1.67, "Si": 3.32, "Zr": 4.04}}, "run_times": ["r²SCAN+rVV10 relaxation, perturbation theory with a field and Allen–Feldman sums in our DFT code (97 atoms): 563 s on 16 vCPUs (AMD EPYC)."]}